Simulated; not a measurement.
{"formula": "SrZnAs2O7", "space_group": "P2_1/c", "property": "infrared spectrum", "method": {"name": "r²SCAN, from the harmonic vibrations at Γ and the Born charges", "program": "dft", "known_error": "In our tests of r²SCAN on 200 measured infrared and Raman lines of 41 crystals, half of the frequencies were within 1.6% and nine in ten within 7%, soft ones worst, but no intensity was compared with a measurement."}, "notes": ["By symmetry, the optical modes are 33Ag + 33Bg, seen in Raman spectra alone; and 32Au + 31Bu, seen in infrared spectra alone.", "Only a few kinds of bond are examined in naming a mode's motion, so it may also stretch others.", "The lines are at their harmonic, transverse frequencies. Stability away from Γ wasn't calculated. Intensities are areas, averaged over directions and for a mole of the formula as it's written. A relative one has the largest as 100, and is null where symmetry forbids the line. Brackets give the direction of the field that is absorbed. Only the main shares of the kinetic energy are given.", "The remaining notes are on the crystal's structure and ground state.", "The gap in r²SCAN is typically 20 to 30% too narrow, by our tests."], "caution": "Some of these results are doubtful; see the notes after them.", "values": {"infrared_active_lines": 63, "strongest_line_cm-1": 780, "its_intensity_km_per_mol": 544, "total_intensity_km_per_mol": 5587, "highest_polar_longitudinal_frequency_cm-1": 929, "lines": [{"frequency_cm-1": 53, "symmetry": "Ag", "relative_intensity": null, "raman_active": true, "kinetic_energy": "Sr 44%, As 26%, O 19%"}, {"frequency_cm-1": 64, "symmetry": "Bg", "relative_intensity": null, "raman_active": true, "kinetic_energy": "Sr 35%, As 33%, O 26%"}, {"frequency_cm-1": 74, "symmetry": "Bu (⊥ b)", "relative_intensity": 0, "raman_active": false, "kinetic_energy": "As 49%, O 30%, Zn 21%", "motion": "shifts As₂O₇ groups"}, {"frequency_cm-1": 76, "symmetry": "Au (∥ b)", "relative_intensity": 0, "raman_active": false, "kinetic_energy": "As 36%, O 32%, Zn 28%"}, {"frequency_cm-1": 83, "symmetry": "Ag", "relative_intensity": null, "raman_active": true, "kinetic_energy": "Sr 51%, Zn 20%"}, {"frequency_cm-1": 87, "symmetry": "Au (∥ b)", "relative_intensity": 2, "raman_active": false, "kinetic_energy": "Sr 62%, O 15%"}, {"frequency_cm-1": 87, "symmetry": "Bg", "relative_intensity": null, "raman_active": true, "kinetic_energy": "As 36%, Sr 30%, O 30%"}, {"frequency_cm-1": 89, "symmetry": "Ag", "relative_intensity": null, "raman_active": true, "kinetic_energy": "As 44%, O 30%, Zn 19%"}, {"frequency_cm-1": 97, "symmetry": "Bu (⊥ b)", "relative_intensity": 3, "raman_active": false, "kinetic_energy": "Sr 38%, O 24%, As 23%"}, {"frequency_cm-1": 98, "symmetry": "Bg", "relative_intensity": null, "raman_active": true, "kinetic_energy": "Zn 46%, As 22%, Sr 17%"}, {"frequency_cm-1": 99, "symmetry": "Au (∥ b)", "relative_intensity": 1, "raman_active": false, "kinetic_energy": "Sr 61%, O 21%"}, {"frequency_cm-1": 101, "symmetry": "Ag", "relative_intensity": null, "raman_active": true, "kinetic_energy": "O 30%, Sr 27%, As 25%"}, {"frequency_cm-1": 103, "symmetry": "Bg", "relative_intensity": null, "raman_active": true, "kinetic_energy": "As 40%, O 27%, Zn 24%"}, {"frequency_cm-1": 108, "symmetry": "Ag", "relative_intensity": null, "raman_active": true, "kinetic_energy": "Sr 47%, Zn 20%, O 20%"}, {"frequency_cm-1": 110, "symmetry": "Au (∥ b)", "relative_intensity": 0, "raman_active": false, "kinetic_energy": "Zn 39%, O 29%, As 17%"}, {"frequency_cm-1": 111, "symmetry": "Bu (⊥ b)", "relative_intensity": 8, "raman_active": false, "kinetic_energy": "Sr 41%, O 31%, As 18%"}, {"frequency_cm-1": 116, "symmetry": "Bg", "relative_intensity": null, "raman_active": true, "kinetic_energy": "Sr 36%, O 28%, Zn 28%"}, {"frequency_cm-1": 117, "symmetry": "Ag", "relative_intensity": null, "raman_active": true, "kinetic_energy": "O 44%, As 31%, Zn 17%"}, {"frequency_cm-1": 123, "symmetry": "Au (∥ b)", "relative_intensity": 0, "raman_active": false, "kinetic_energy": "Sr 40%, O 38%, As 16%"}, {"frequency_cm-1": 125, "symmetry": "Bg", "relative_intensity": null, "raman_active": true, "kinetic_energy": "O 36%, As 36%, Sr 22%"}, {"frequency_cm-1": 129, "symmetry": "Bu (⊥ b)", "relative_intensity": 0, "raman_active": false, "kinetic_energy": "Zn 37%, Sr 35%"}, {"frequency_cm-1": 129, "symmetry": "Bg", "relative_intensity": null, "raman_active": true, "kinetic_energy": "O 38%, Zn 23%, As 22%"}, {"frequency_cm-1": 130, "symmetry": "Au (∥ b)", "relative_intensity": 0, "raman_active": false, "kinetic_energy": "O 40%, As 39%, Sr 19%"}, {"frequency_cm-1": 132, "symmetry": "Ag", "relative_intensity": null, "raman_active": true, "kinetic_energy": "Sr 47%, Zn 28%, O 21%"}, {"frequency_cm-1": 134, "symmetry": "Bu (⊥ b)", "relative_intensity": 11, "raman_active": false, "kinetic_energy": "O 66%, Sr 28%"}, {"frequency_cm-1": 142, "symmetry": "Au (∥ b)", "relative_intensity": 1, "raman_active": false, "kinetic_energy": "Sr 34%, O 24%, Zn 22%"}, {"frequency_cm-1": 142, "symmetry": "Ag", "relative_intensity": null, "raman_active": true, "kinetic_energy": "O 56%, As 25%"}, {"frequency_cm-1": 143, "symmetry": "Bg", "relative_intensity": null, "raman_active": true, "kinetic_energy": "O 49%, Sr 26%, As 15%"}, {"frequency_cm-1": 146, "symmetry": "Ag", "relative_intensity": null, "raman_active": true, "kinetic_energy": "O 32%, Sr 28%, Zn 22%"}, {"frequency_cm-1": 146, "symmetry": "Bu (⊥ b)", "relative_intensity": 17, "raman_active": false, "kinetic_energy": "O 57%, As 17%"}, {"frequency_cm-1": 150, "symmetry": "Au (∥ b)", "relative_intensity": 0, "raman_active": false, "kinetic_energy": "O 52%, As 41%"}, {"frequency_cm-1": 154, "symmetry": "Au (∥ b)", "relative_intensity": 0, "raman_active": false, "kinetic_energy": "O 59%, Zn 19%", "motion": "turns As₂O₇ groups"}, {"frequency_cm-1": 158, "symmetry": "Ag", "relative_intensity": null, "raman_active": true, "kinetic_energy": "O 52%, As 26%"}, {"frequency_cm-1": 161, "symmetry": "Bg", "relative_intensity": null, "raman_active": true, "kinetic_energy": "O 76%"}, {"frequency_cm-1": 164, "symmetry": "Bu (⊥ b)", "relative_intensity": 25, "raman_active": false, "kinetic_energy": "Sr 49%, O 27%"}, {"frequency_cm-1": 168, "symmetry": "Bg", "relative_intensity": null, "raman_active": true, "kinetic_energy": "Sr 42%, O 21%, As 19%"}, {"frequency_cm-1": 179, "symmetry": "Bu (⊥ b)", "relative_intensity": 2, "raman_active": false, "kinetic_energy": "O 42%, As 27%, Sr 25%"}, {"frequency_cm-1": 179, "symmetry": "Au (∥ b)", "relative_intensity": 9, "raman_active": false, "kinetic_energy": "O 46%, As 24%, Sr 15%"}, {"frequency_cm-1": 185, "symmetry": "Bg", "relative_intensity": null, "raman_active": true, "kinetic_energy": "Zn 31%, O 30%, Sr 25%"}, {"frequency_cm-1": 185, "symmetry": "Ag", "relative_intensity": null, "raman_active": true, "kinetic_energy": "Zn 34%, O 32%, As 24%"}, {"frequency_cm-1": 188, "symmetry": "Bu (⊥ b)", "relative_intensity": 11, "raman_active": false, "kinetic_energy": "O 40%, Zn 38%, As 17%"}, {"frequency_cm-1": 188, "symmetry": "Ag", "relative_intensity": null, "raman_active": true, "kinetic_energy": "O 59%, As 30%"}, {"frequency_cm-1": 199, "symmetry": "Bg", "relative_intensity": null, "raman_active": true, "kinetic_energy": "Zn 32%, O 30%, Sr 19%"}, {"frequency_cm-1": 200, "symmetry": "Bu (⊥ b)", "relative_intensity": 1, "raman_active": false, "kinetic_energy": "O 38%, Zn 30%, As 17%"}, {"frequency_cm-1": 200, "symmetry": "Au (∥ b)", "relative_intensity": 10, "raman_active": false, "kinetic_energy": "O 43%, Zn 35%, As 17%"}, {"frequency_cm-1": 212, "symmetry": "Bu (⊥ b)", "relative_intensity": 7, "raman_active": false, "kinetic_energy": "O 39%, Zn 29%, As 29%", "motion": "bends As₂O₇ groups"}, {"frequency_cm-1": 220, "symmetry": "Ag", "relative_intensity": null, "raman_active": true, "kinetic_energy": "O 66%, As 23%", "motion": "bends As₂O₇ groups"}, {"frequency_cm-1": 223, "symmetry": "Au (∥ b)", "relative_intensity": 7, "raman_active": false, "kinetic_energy": "O 42%, As 41%", "motion": "bends As₂O₇ groups"}, {"frequency_cm-1": 230, "symmetry": "Bg", "relative_intensity": null, "raman_active": true, "kinetic_energy": "O 46%, As 36%, Zn 18%", "motion": "bends As₂O₇ groups"}, {"frequency_cm-1": 241, "symmetry": "Au (∥ b)", "relative_intensity": 2, "raman_active": false, "kinetic_energy": "O 59%, Zn 29%", "motion": "bends As₂O₇ groups"}, {"frequency_cm-1": 242, "symmetry": "Ag", "relative_intensity": null, "raman_active": true, "kinetic_energy": "O 59%, As 22%, Zn 19%", "motion": "bends As₂O₇ groups"}, {"frequency_cm-1": 246, "symmetry": "Bu (⊥ b)", "relative_intensity": 9, "raman_active": false, "kinetic_energy": "O 60%, As 23%", "motion": "bends As₂O₇ groups"}, {"frequency_cm-1": 251, "symmetry": "Au (∥ b)", "relative_intensity": 0, "raman_active": false, "kinetic_energy": "O 78%", "motion": "bends As₂O₇ groups"}, {"frequency_cm-1": 255, "symmetry": "Bu (⊥ b)", "relative_intensity": 1, "raman_active": false, "kinetic_energy": "O 90%", "motion": "bends As₂O₇ groups"}, {"frequency_cm-1": 256, "symmetry": "Ag", "relative_intensity": null, "raman_active": true, "kinetic_energy": "O 65%, As 23%", "motion": "bends As₂O₇ groups"}, {"frequency_cm-1": 259, "symmetry": "Bg", "relative_intensity": null, "raman_active": true, "kinetic_energy": "O 58%, As 31%", "motion": "bends As₂O₇ groups"}, {"frequency_cm-1": 265, "symmetry": "Au (∥ b)", "relative_intensity": 29, "raman_active": false, "kinetic_energy": "O 74%, Zn 15%", "motion": "bends As₂O₇ groups"}, {"frequency_cm-1": 267, "symmetry": "Bg", "relative_intensity": null, "raman_active": true, "kinetic_energy": "O 84%", "motion": "bends As₂O₇ groups"}, {"frequency_cm-1": 273, "symmetry": "Ag", "relative_intensity": null, "raman_active": true, "kinetic_energy": "O 78%", "motion": "bends As₂O₇ groups"}, {"frequency_cm-1": 275, "symmetry": "Bg", "relative_intensity": null, "raman_active": true, "kinetic_energy": "O 80%", "motion": "bends As₂O₇ groups"}, {"frequency_cm-1": 276, "symmetry": "Bu (⊥ b)", "relative_intensity": 1, "raman_active": false, "kinetic_energy": "O 72%, As 16%", "motion": "bends As₂O₇ groups"}, {"frequency_cm-1": 283, "symmetry": "Au (∥ b)", "relative_intensity": 6, "raman_active": false, "kinetic_energy": "O 72%, As 26%", "motion": "bends As₂O₇ groups"}, {"frequency_cm-1": 290, "symmetry": "Au (∥ b)", "relative_intensity": 2, "raman_active": false, "kinetic_energy": "O 79%", "motion": "bends As₂O₇ groups"}, {"frequency_cm-1": 292, "symmetry": "Ag", "relative_intensity": null, "raman_active": true, "kinetic_energy": "O 80%", "motion": "bends As₂O₇ groups"}, {"frequency_cm-1": 295, "symmetry": "Bu (⊥ b)", "relative_intensity": 2, "raman_active": false, "kinetic_energy": "O 64%, As 32%", "motion": "bends As₂O₇ groups"}, {"frequency_cm-1": 297, "symmetry": "Bg", "relative_intensity": null, "raman_active": true, "kinetic_energy": "O 66%, As 29%", "motion": "bends As₂O₇ groups"}, {"frequency_cm-1": 306, "symmetry": "Bu (⊥ b)", "relative_intensity": 13, "raman_active": false, "kinetic_energy": "O 80%, As 18%", "motion": "bends As₂O₇ groups"}, {"frequency_cm-1": 312, "symmetry": "Ag", "relative_intensity": null, "raman_active": true, "kinetic_energy": "O 77%", "motion": "bends As₂O₇ groups"}, {"frequency_cm-1": 313, "symmetry": "Bg", "relative_intensity": null, "raman_active": true, "kinetic_energy": "O 77%", "motion": "bends As₂O₇ groups"}, {"frequency_cm-1": 331, "symmetry": "Bu (⊥ b)", "relative_intensity": 8, "raman_active": false, "kinetic_energy": "O 77%, As 16%", "motion": "bends As₂O₇ groups"}, {"frequency_cm-1": 340, "symmetry": "Au (∥ b)", "relative_intensity": 2, "raman_active": false, "kinetic_energy": "O 86%", "motion": "bends As₂O₇ groups"}, {"frequency_cm-1": 352, "symmetry": "Ag", "relative_intensity": null, "raman_active": true, "kinetic_energy": "O 78%, As 18%", "motion": "bends As₂O₇ groups"}, {"frequency_cm-1": 356, "symmetry": "Bg", "relative_intensity": null, "raman_active": true, "kinetic_energy": "O 88%", "motion": "bends As₂O₇ groups"}, {"frequency_cm-1": 357, "symmetry": "Bu (⊥ b)", "relative_intensity": 42, "raman_active": false, "kinetic_energy": "O 87%", "motion": "bends As₂O₇ groups"}, {"frequency_cm-1": 369, "symmetry": "Au (∥ b)", "relative_intensity": 81, "raman_active": false, "kinetic_energy": "O 84%", "motion": "bends As₂O₇ groups"}, {"frequency_cm-1": 379, "symmetry": "Ag", "relative_intensity": null, "raman_active": true, "kinetic_energy": "O 77%, As 21%", "motion": "bends As₂O₇ groups"}, {"frequency_cm-1": 380, "symmetry": "Au (∥ b)", "relative_intensity": 6, "raman_active": false, "kinetic_energy": "O 85%", "motion": "bends As₂O₇ groups"}, {"frequency_cm-1": 386, "symmetry": "Ag", "relative_intensity": null, "raman_active": true, "kinetic_energy": "O 88%", "motion": "bends As₂O₇ groups"}, {"frequency_cm-1": 391, "symmetry": "Bu (⊥ b)", "relative_intensity": 4, "raman_active": false, "kinetic_energy": "O 92%", "motion": "bends As₂O₇ groups"}, {"frequency_cm-1": 392, "symmetry": "Bg", "relative_intensity": null, "raman_active": true, "kinetic_energy": "O 88%", "motion": "bends As₂O₇ groups"}, {"frequency_cm-1": 400, "symmetry": "Ag", "relative_intensity": null, "raman_active": true, "kinetic_energy": "O 89%", "motion": "bends As₂O₇ groups"}, {"frequency_cm-1": 401, "symmetry": "Au (∥ b)", "relative_intensity": 0, "raman_active": false, "kinetic_energy": "O 85%", "motion": "bends As₂O₇ groups"}, {"frequency_cm-1": 402, "symmetry": "Bg", "relative_intensity": null, "raman_active": true, "kinetic_energy": "O 95%", "motion": "bends As₂O₇ groups"}, {"frequency_cm-1": 416, "symmetry": "Bu (⊥ b)", "relative_intensity": 65, "raman_active": false, "kinetic_energy": "O 83%", "motion": "bends As₂O₇ groups"}, {"frequency_cm-1": 422, "symmetry": "Bg", "relative_intensity": null, "raman_active": true, "kinetic_energy": "O 87%", "motion": "bends As₂O₇ groups"}, {"frequency_cm-1": 430, "symmetry": "Ag", "relative_intensity": null, "raman_active": true, "kinetic_energy": "O 87%", "motion": "bends As₂O₇ groups"}, {"frequency_cm-1": 441, "symmetry": "Bg", "relative_intensity": null, "raman_active": true, "kinetic_energy": "O 81%", "motion": "bends As₂O₇ groups"}, {"frequency_cm-1": 443, "symmetry": "Bu (⊥ b)", "relative_intensity": 2, "raman_active": false, "kinetic_energy": "O 88%", "motion": "bends As₂O₇ groups"}, {"frequency_cm-1": 445, "symmetry": "Au (∥ b)", "relative_intensity": 12, "raman_active": false, "kinetic_energy": "O 92%", "motion": "bends As₂O₇ groups"}, {"frequency_cm-1": 446, "symmetry": "Bu (⊥ b)", "relative_intensity": 7, "raman_active": false, "kinetic_energy": "O 89%", "motion": "bends As₂O₇ groups"}, {"frequency_cm-1": 455, "symmetry": "Bg", "relative_intensity": null, "raman_active": true, "kinetic_energy": "O 90%", "motion": "bends As₂O₇ groups"}, {"frequency_cm-1": 461, "symmetry": "Ag", "relative_intensity": null, "raman_active": true, "kinetic_energy": "O 88%", "motion": "bends As₂O₇ groups"}, {"frequency_cm-1": 462, "symmetry": "Au (∥ b)", "relative_intensity": 1, "raman_active": false, "kinetic_energy": "O 78%, As 16%", "motion": "bends As₂O₇ groups"}, {"frequency_cm-1": 462, "symmetry": "Au (∥ b)", "relative_intensity": 0, "raman_active": false, "kinetic_energy": "O 78%, As 19%", "motion": "bends As₂O₇ groups"}, {"frequency_cm-1": 471, "symmetry": "Ag", "relative_intensity": null, "raman_active": true, "kinetic_energy": "O 79%, As 16%", "motion": "bends As₂O₇ groups"}, {"frequency_cm-1": 482, "symmetry": "Bu (⊥ b)", "relative_intensity": 22, "raman_active": false, "kinetic_energy": "O 73%, As 20%", "motion": "bends As₂O₇ groups"}, {"frequency_cm-1": 488, "symmetry": "Bg", "relative_intensity": null, "raman_active": true, "kinetic_energy": "O 78%, As 17%", "motion": "bends As₂O₇ groups"}, {"frequency_cm-1": 569, "symmetry": "Bu (⊥ b)", "relative_intensity": 16, "raman_active": false, "kinetic_energy": "O 79%, As 21%", "motion": "stretches As–O symmetrically"}, {"frequency_cm-1": 577, "symmetry": "Au (∥ b)", "relative_intensity": 13, "raman_active": false, "kinetic_energy": "O 80%, As 20%", "motion": "stretches As–O symmetrically"}, {"frequency_cm-1": 591, "symmetry": "Bg", "relative_intensity": null, "raman_active": true, "kinetic_energy": "O 77%, As 22%", "motion": "stretches As–O symmetrically"}, {"frequency_cm-1": 592, "symmetry": "Ag", "relative_intensity": null, "raman_active": true, "kinetic_energy": "O 77%, As 23%", "motion": "stretches As–O symmetrically"}, {"frequency_cm-1": 766, "symmetry": "Ag", "relative_intensity": null, "raman_active": true, "kinetic_energy": "O 89%", "motion": "stretches As–O"}, {"frequency_cm-1": 767, "symmetry": "Bu (⊥ b)", "relative_intensity": 79, "raman_active": false, "kinetic_energy": "O 90%", "motion": "stretches As–O"}, {"frequency_cm-1": 776, "symmetry": "Bg", "relative_intensity": null, "raman_active": true, "kinetic_energy": "O 87%", "motion": "stretches As–O"}, {"frequency_cm-1": 780, "symmetry": "Au (∥ b)", "relative_intensity": 100, "raman_active": false, "kinetic_energy": "O 91%", "motion": "stretches As–O"}, {"frequency_cm-1": 806, "symmetry": "Ag", "relative_intensity": null, "raman_active": true, "kinetic_energy": "O 82%, As 18%", "motion": "stretches As–O antisymmetrically"}, {"frequency_cm-1": 811, "symmetry": "Bg", "relative_intensity": null, "raman_active": true, "kinetic_energy": "O 82%, As 18%", "motion": "stretches As–O antisymmetrically"}, {"frequency_cm-1": 821, "symmetry": "Au (∥ b)", "relative_intensity": 23, "raman_active": false, "kinetic_energy": "O 80%, As 20%", "motion": "stretches As–O antisymmetrically"}, {"frequency_cm-1": 823, "symmetry": "Bu (⊥ b)", "relative_intensity": 76, "raman_active": false, "kinetic_energy": "O 81%, As 19%", "motion": "stretches As–O antisymmetrically"}, {"frequency_cm-1": 825, "symmetry": "Bg", "relative_intensity": null, "raman_active": true, "kinetic_energy": "O 86%", "motion": "stretches As–O"}, {"frequency_cm-1": 828, "symmetry": "Ag", "relative_intensity": null, "raman_active": true, "kinetic_energy": "O 89%", "motion": "stretches As–O"}, {"frequency_cm-1": 830, "symmetry": "Au (∥ b)", "relative_intensity": 19, "raman_active": false, "kinetic_energy": "O 87%", "motion": "stretches As–O"}, {"frequency_cm-1": 831, "symmetry": "Ag", "relative_intensity": null, "raman_active": true, "kinetic_energy": "O 80%, As 20%", "motion": "stretches As–O antisymmetrically"}, {"frequency_cm-1": 833, "symmetry": "Bu (⊥ b)", "relative_intensity": 75, "raman_active": false, "kinetic_energy": "O 89%", "motion": "stretches As–O"}, {"frequency_cm-1": 846, "symmetry": "Bu (⊥ b)", "relative_intensity": 71, "raman_active": false, "kinetic_energy": "O 88%", "motion": "stretches As–O antisymmetrically"}, {"frequency_cm-1": 850, "symmetry": "Au (∥ b)", "relative_intensity": 18, "raman_active": false, "kinetic_energy": "O 90%", "motion": "stretches As–O"}, {"frequency_cm-1": 853, "symmetry": "Bg", "relative_intensity": null, "raman_active": true, "kinetic_energy": "O 87%", "motion": "stretches As–O"}, {"frequency_cm-1": 867, "symmetry": "Ag", "relative_intensity": null, "raman_active": true, "kinetic_energy": "O 88%", "motion": "stretches As–O"}, {"frequency_cm-1": 871, "symmetry": "Au (∥ b)", "relative_intensity": 11, "raman_active": false, "kinetic_energy": "O 94%", "motion": "stretches As–O"}, {"frequency_cm-1": 874, "symmetry": "Bu (⊥ b)", "relative_intensity": 6, "raman_active": false, "kinetic_energy": "O 93%", "motion": "stretches As–O"}, {"frequency_cm-1": 877, "symmetry": "Bg", "relative_intensity": null, "raman_active": true, "kinetic_energy": "O 86%", "motion": "stretches As–O"}, {"frequency_cm-1": 879, "symmetry": "Bu (⊥ b)", "relative_intensity": 59, "raman_active": false, "kinetic_energy": "O 82%, As 18%", "motion": "stretches As–O antisymmetrically"}, {"frequency_cm-1": 879, "symmetry": "Bg", "relative_intensity": null, "raman_active": true, "kinetic_energy": "O 90%", "motion": "stretches As–O"}, {"frequency_cm-1": 880, "symmetry": "Ag", "relative_intensity": null, "raman_active": true, "kinetic_energy": "O 94%", "motion": "stretches As–O"}, {"frequency_cm-1": 891, "symmetry": "Ag", "relative_intensity": null, "raman_active": true, "kinetic_energy": "O 80%, As 20%", "motion": "stretches As–O antisymmetrically"}, {"frequency_cm-1": 891, "symmetry": "Au (∥ b)", "relative_intensity": 14, "raman_active": false, "kinetic_energy": "O 80%, As 20%", "motion": "stretches As–O antisymmetrically"}, {"frequency_cm-1": 900, "symmetry": "Bg", "relative_intensity": null, "raman_active": true, "kinetic_energy": "O 80%, As 20%", "motion": "stretches As–O antisymmetrically"}, {"frequency_cm-1": 900, "symmetry": "Bu (⊥ b)", "relative_intensity": 5, "raman_active": false, "kinetic_energy": "O 80%, As 19%", "motion": "stretches As–O antisymmetrically"}, {"frequency_cm-1": 903, "symmetry": "Au (∥ b)", "relative_intensity": 4, "raman_active": false, "kinetic_energy": "O 81%, As 19%", "motion": "stretches As–O antisymmetrically"}]}, "structure": {"cell": {"a": 5.528, "b": 8.341, "c": 14.142, "beta": 111.89}, "sites": [["Sr", "4e", 0.0098, 0.17, 0.2185], ["Zn", "4e", 0.2719, 0.6437, 0.6099], ["As", "4e", 0.3417, 0.1941, 0.0142], ["As", "4e", 0.4166, 0.0233, 0.6616], ["O", "4e", 0.0979, 0.1725, 0.9009], ["O", "4e", 0.1737, 0.0463, 0.7023], ["O", "4e", 0.279, 0.0984, 0.1076], ["O", "4e", 0.3086, 0.6178, 0.7661], ["O", "4e", 0.3172, 0.1005, 0.5376], ["O", "4e", 0.3516, 0.6551, 0.4757], ["O", "4e", 0.4984, 0.1669, 0.3472]], "relaxed_in": "r²SCAN", "starting_structure": "a calculated one from the Materials Cloud three-dimensional crystals database, as copied in the data set Massive Atomic Diversity"}, "ground_state": {"method": "r²SCAN", "program": "dft", "energy_above_hull_meV_per_atom": 0, "magnetic_order": "none"}, "notes_on_the_results": {"notes": ["The second strongest line, at 369 cm⁻¹, is 81% as strong as the strongest, so a small error could make them change places.", "The Born charges, as means over directions and each element's atoms, are 2.61 for Sr, 2.32 for Zn, 3.48 for As and −1.70 for O. A line's dipole needn't follow from the mean Born charges, since their principal values run from −3.16 to −0.90 for O."]}, "run_times": {"this_property": ["r²SCAN DFPT Γ-point phonons, permittivity and Born charges with their ground state (44 atoms, 16 k-points, further k-points of its own for the field's response): 3.9 min on 16 vCPUs (AMD EPYC)."]}}